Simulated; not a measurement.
{"formula": "Sc4Ag3Al", "space_group": "P4/mmm", "property": "orbital make-up of the electronic states", "method": {"name": "r²SCAN, with Löwdin's projections of the states", "program": "our DFT code", "known_error": "In our tests on 61 crystals, our DFT code and VASP agreed within 0.05 eV on a centre and 1 point on a share nine times in ten, but another choice of orbitals often changes a share by 10 to 60% of itself, and typically moves a centre by 0.1 eV, or by 0.3 for an early metal's d and 0.7 for a metal's p."}, "notes": ["Our DFT code projects the states on free atoms' orbitals, made orthogonal by Löwdin's method, and our own script averages over energy, so counts and shares are approximate.", "A shell's centre is the mean energy of the middle 80% of its filled states, over all its element's atoms, and its marks are the means around their 10% and 90% points. Its count includes its share of the bonds, so a formally empty shell has one too.", "Energies are from the Fermi level, and states are counted down to −12 eV, or −17 for Sc 3d and Al 3p. A shell may have gaps between its marks, so its centre is a mean and needn't be a level. Weight in a distant band can pull a mark far out, and the centre too.", "Densities of states are of both spins, and are converged to about 5%, except beside narrow peaks and in dips. Those at the Fermi level are averaged over about 0.1 eV, so beside a steep edge they take in its tail.", "The rest of the states lies in shells that aren't named, such as most elements' outer s, or in no orbital, as between the atoms. Most metals' empty p shells aren't projected on, so their neighbours' counts and shares take in part of that weight.", "The d shell of Sc is wide enough to take in part of the neighbours' states, so its weight in the filled states and at the Fermi level can be too high."], "values": {"filled_shells": {"Sc 3d": {"electrons_per_atom": 1.9, "centre_eV": -1.81, "lower_mark_eV": -5.3, "upper_mark_eV": -0.3}, "Ag 4d": {"electrons_per_atom": 9.7, "centre_eV": -5.41, "lower_mark_eV": -5.9, "upper_mark_eV": -4.8}, "Al 3p": {"electrons_per_atom": 2.6, "centre_eV": -2.48, "lower_mark_eV": -5.5, "upper_mark_eV": -0.8}}, "states_at_the_fermi_level_per_eV_per_atom": 0.66, "mean_states_per_eV_per_atom_in_ranges_from_the_fermi_level": {"−1.5 to 0 eV": 0.59, "−0.3 to 0 eV": 0.55, "0 to 0.3 eV": 0.85, "0 to 1.5 eV": 1.16}, "shares_at_the_fermi_level_percent": {"Sc 3d": 67, "Al 3p": 5, "Ag 4d": 4, "the rest": 23}, "states_at_the_fermi_level_per_eV_per_atom_of_its_element": {"Sc 3d": 0.89, "Ag 4d": 0.077, "Al 3p": 0.26}}, "structure": {"cell": {"a": 3.416, "c": 13.573}, "sites": [["Sc", "2g", 0, 0, 0.1253], ["Sc", "2g", 0, 0, 0.3752], ["Ag", "1c", 0.5, 0.5, 0], ["Ag", "2h", 0.5, 0.5, 0.2539], ["Al", "1d", 0.5, 0.5, 0.5]], "relaxed_in": "r²SCAN", "starting_structure": "a calculated one from the Alexandria database"}, "ground_state": {"method": "r²SCAN", "program": "our DFT code", "energy_above_hull_meV_per_atom": 1, "magnetic_order": "none"}, "notes_on_the_results": {"notes": ["Within 1.5 eV of the Fermi level the density of states, per eV and atom and averaged over about 0.1 eV, is highest (1.78) at +0.50 eV. It stays above half of that from +0.18 to +0.62 eV. Within 1.5 eV of the Fermi level it is lowest (0.46) at −1.40 eV."]}, "run_times": {"this_property": ["Our DFT code, r²SCAN single point with density of states (8 atoms, 300 k-points, 1,805-point k-mesh for the density of states): 12 s on 16 vCPUs (AMD EPYC)."]}}